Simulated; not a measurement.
{"formula": "CdSiAsP", "space_group": "I2_12_12_1", "property": "electronic permittivity and Born charges", "method": {"name": "HSE06 perturbation theory, with the ions held, on the structure from r²SCAN", "program": "dft", "known_error": "In our tests of HSE06 on 19 crystals without moments, the electronic permittivity was typically 2% from the measured one, and at worst 35% too low."}, "notes": ["The indices and the reflectance, at normal incidence, hold well below the gap and above the vibrations, and the polarisability is by Clausius and Mossotti's relation. A single permittivity is a mean over directions, and the single index and the reflectance follow from the mean electronic permittivity. The principal indices are listed lowest first, and the birefringence is their spread.", "Tensors have x along a and y in the plane of a and b, and a Born tensor is that of the atom at its site's listed position, with a row for each direction of the field.", "The structure's stability wasn't tested in HSE06.", "The remaining notes are on the crystal's structure and ground state.", "The gap in r²SCAN is typically 20 to 30% too narrow, by our tests."], "caution": "Some of these results are doubtful; see the notes after them.", "structure": {"cell": {"a": 5.765, "b": 5.845, "c": 10.705}, "sites": [["Cd", "4c", 0, 0.25, 0.1172], ["Si", "4c", 0, 0.25, 0.6209], ["As", "4a", 0.2882, 0, 0.25], ["P", "4b", 0.25, 0.5486, 0]], "relaxed_in": "r²SCAN", "starting_structure": "a calculated one, made by putting other elements into a structure from the Materials Project or the Crystallography Open Database and relaxing it with the learned potential PET-OMat"}, "values": {"electronic_permittivity": 9.73, "refractive_index": 3.12, "principal_refractive_indices": [3.098, 3.124, 3.135], "birefringence": 0.037, "reflectance_below_the_gap": 0.265, "electronic_polarisability_Å3_per_formula_unit": 16.0, "electronic_permittivity_tensor": [[9.76, 0, 0], [0, 9.83, 0], [0, 0, 9.6]], "born_charges_e": [{"site": "Cd", "mean": 2.08, "tensor": [[2.25, -0.02, 0], [-0.02, 2.26, 0], [0, 0, 1.73]]}, {"site": "Si", "mean": 2.13, "tensor": [[2.06, 0.25, 0], [-0.06, 2.08, 0], [0, 0, 2.25]]}, {"site": "As", "mean": -1.9, "tensor": [[-1.88, 0, 0], [0, -1.97, -0.19], [0, -0.07, -1.87]]}, {"site": "P", "mean": -2.3, "tensor": [[-2.43, 0, -0.36], [0, -2.37, 0], [-0.19, 0, -2.11]]}]}, "ground_state": {"method": "r²SCAN", "program": "dft", "energy_above_hull_meV_per_atom": 6, "magnetic_order": "none"}, "notes_on_the_results": {"notes": ["Where the gap without exact exchange is narrow or closed, as it is here, HSE06's electronic permittivity can be far off."]}, "run_times": {"this_property": ["HSE06 single point (8 atoms, 48 k-points): 48 s on 16 vCPUs (AMD EPYC).", "HSE06 DFPT permittivity and Born charges with their ground state (8 atoms, 48 k-points): 8.6 min on 16 vCPUs (AMD EPYC).", "HSE06 DFPT permittivity and Born charges with their ground state (8 atoms, 6×6×6 k-mesh, 6×6×6 k-mesh for the field's response in a reduced basis, 2×2×2 k-mesh for the exact exchange in that response): 15 min on 32 vCPUs (AMD EPYC).", "r²SCAN DFPT permittivity and Born charges with their ground state (8 atoms, 48 k-points): 3.5 min on 4 vCPUs (Intel Xeon).", "r²SCAN DFPT permittivity and Born charges with their ground state (8 atoms, 128 k-points, 960-point non-uniform k-mesh for the field's response in a reduced basis): 4.8 min on 16 vCPUs (AMD EPYC).", "Together these used 12 vCPU-hours."]}}